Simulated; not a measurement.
{"material": "amorphous Si₉₁B₉ oxynitride with 24% N", "family": "silicate glasses and oxynitrides", "design": {"base": "Si", "second": "B", "second_percent": 9, "third": null, "third_percent": 0, "fourth": null, "fourth_percent": 0, "nitrogen": 24}, "nominal_atomic_percent": {"B": 3.28, "N": 15.26, "O": 48.32, "Si": 33.14}, "method": "One cell of this glass, which learned potentials quenched from the melt and DFT then relaxed. One cell's values scatter about the glass's. Springs kept the hot anions from pairing. So fast a quench leaves more disorder than a real glass has, and the composition may really crystallise or unmix. VASP then calculated the cells in r²SCAN+rVV10 at one k-point, without spin. A cell counts as relaxed if no force is over 0.15 eV/Å. A learned potential proposes how the ions follow a strain or a field, and directions in which it slides are pinned. That can leave one cell's modulus a fifth too high. The moduli are Voigt's averages, an upper bound. Neighbours are counted within 1.32 times the cation's usual distance to its three nearest anions, and their means are over the cations. The mean bond length averages each kind of bond's median. The formation energy is from the elements' crystals and molecules, whose runs had their own cutoff and k-meshes, with no correction. The electrons' responses are plain r²SCAN's. The spectrum is of independent electrons on a finer mesh, with the empty bands raised by HSE06's shift. Tauc's line is fitted where α is 30,000 to 200,000 per cm, and no gap is given where it ends well below the cells' lowest transitions. The index is at 633 nm, from ε∞ in a finite field, with that spectrum's dispersion.", "check_against_measurements": {"summary": "Against measurements on dense films and bulk glasses of oxides and oxynitrides, this method's mean error, and its root-mean-square error in a change, were: density 1% low and 5% (45 cases); Young's modulus 18% low and 21% (29 cases); index 1% high and 3% (34 cases); dielectric constant κ 3% low and 37% (76 cases); Tauc gap 13% low and 23% (31 cases, and 1 with no value). Over amorphous materials of all sorts, they were 1% high and 2% for 50 bond lengths, and 1% high and 13% for 53 coordination numbers. No formation energy or thermal conductivity was compared.", "properties": {"density": {"bar": "met", "least_change_taken_as_resolved": "12%"}, "Young's modulus": {"bar": "missed, with an error in a change of 21% (23% among films), against a bar of 11% and 64% for predicting no change", "least_change_taken_as_resolved": "26%"}, "refractive index": {"bar": "missed, with an error in a change of 4.1% among films, against a bar of 3.5% and 19% for predicting no change", "least_change_taken_as_resolved": "7%"}, "dielectric constant κ": {"bar": "missed, with an error in a change of 37% (45% among films), against a bar of 15% and 90% for predicting no change", "least_change_taken_as_resolved": "45%"}, "Tauc gap": {"bar": "missed, with an error in a change of 23%, against a bar of 9% and 39% for predicting no change", "least_change_taken_as_resolved": "26%"}, "mean bond length": {"bar": "missed, with an error in a change of 2.7% among films, against a bar of 2% and 22% for predicting no change", "least_change_taken_as_resolved": "4%"}, "mean coordination number": {"bar": "missed, with an error in a change of 13% (15% among films), against a bar of 10% and 69% for predicting no change", "least_change_taken_as_resolved": "17%"}}}, "caution": "Some of these results are doubtful; see the notes after them.", "atoms_in_the_cell": {"B": 4, "N": 16, "O": 50, "Si": 34}, "density_g_per_cm3": 2.245, "youngs_modulus_gpa": 73.295, "mean_coordination": 3.816, "mean_bond_length_angstrom": 1.639, "formation_energy_ev_per_atom": -2.369, "static_dielectric_constant": 4.269, "refractive_index": 1.557, "tauc_gap_ev": 4.74, "bulk_modulus_gpa": 44.479, "shear_modulus_gpa": 29.908, "electronic_dielectric_constant": 2.387, "hse06_gap_between_levels_at_gamma_ev": 4.657, "failures": [], "structure_from_the_learned_potential": {"cubic_cell_side_angstrom": 11.444, "positions_angstrom": {"B": [[0.354, 6.382, 4.575], [7.537, 3.545, 10.122], [6.375, 1.366, 10.335], [4.4, 9.965, 1.963]], "N": [[0.529, 1.434, 6.306], [6.457, 10.025, 7.682], [6.563, 9.234, 10.562], [5.829, 10.214, 1.97], [2.483, 7.838, 7.4], [4.244, 5.105, 1.426], [3.678, 10.09, 3.22], [1.854, 10.6, 7.525], [5.997, 10.748, 4.807], [5.901, 1.37, 6.877], [2.456, 2.988, 2.089], [4.14, 9.312, 0.634], [4.128, 9.521, 9.005], [6.943, 2.537, 10.624], [1.158, 4.969, 0.784], [5.863, 0.258, 9.966]], "O": [[5.712, 4.025, 6.283], [8.692, 9.316, 8.9], [0.12, 8.914, 6.289], [1.754, 11.024, 4.759], [8.907, 8.555, 6.487], [2.3, 10.552, 10.351], [3.658, 0.812, 8.741], [3.492, 1.304, 3.778], [0.404, 8.797, 8.85], [5.327, 7.482, 7.4], [10.379, 6.595, 1.352], [10.587, 6.817, 5.104], [1.928, 3.274, 4.718], [8.2, 10.657, 3.202], [0.534, 5.975, 3.299], [0.616, 2.212, 0.301], [8.847, 2.338, 2.867], [3.911, 3.103, 7.839], [8.039, 3.222, 7.237], [1.804, 0.308, 2.066], [1.48, 6.395, 5.339], [7.143, 7.102, 9.302], [10.386, 4.229, 2.162], [6.503, 1.164, 2.785], [4.109, 9.383, 6.046], [0.203, 3.864, 9.717], [3.532, 5.454, 6.638], [7.276, 2.591, 4.814], [10.653, 3.362, 4.705], [10.076, 4.977, 7.905], [9.54, 9.107, 1.678], [5.317, 8.193, 3.99], [7.872, 7.985, 3.454], [3.272, 1.013, 6.281], [6.1, 5.892, 3.347], [2.289, 7.88, 10.491], [11.397, 8.536, 11.39], [6.314, 7.693, 1.409], [8.223, 11.116, 6.493], [10.081, 9.209, 4.222], [7.591, 5.802, 7.253], [6.554, 3.672, 2.368], [8.177, 4.499, 9.537], [0.042, 1.9, 2.885], [5.36, 5.218, 8.554], [8.909, 7.752, 11.016], [0.019, 6.439, 9.779], [4.408, 3.832, 3.838], [2.701, 3.642, 10.927], [1.185, 5.371, 7.723]], "Si": [[6.392, 7.424, 3.038], [4.079, 8.511, 7.427], [6.344, 6.431, 8.108], [1.771, 0.335, 6.22], [8.508, 4.625, 7.895], [2.628, 11.406, 3.443], [0.686, 7.868, 10.131], [11.436, 5.163, 8.779], [1.189, 9.026, 7.465], [5.881, 9.069, 0.664], [4.576, 4.465, 7.337], [7.271, 2.512, 3.191], [7.891, 8.356, 9.967], [2.153, 6.259, 6.782], [2.871, 4.331, 1.024], [3.185, 9.21, 10.706], [10.277, 2.975, 3.135], [1.255, 1.827, 1.751], [5.253, 4.663, 2.647], [3.13, 2.885, 3.634], [10.243, 8.345, 5.561], [11.401, 5.46, 1.874], [4.234, 1.579, 7.422], [6.65, 11.08, 3.211], [0.55, 2.594, 5.205], [8.896, 9.212, 3.144], [5.821, 10.204, 9.301], [1.072, 3.657, 11.066], [10.064, 7.991, 0.664], [4.736, 9.586, 4.554], [6.544, 11.258, 6.397], [6.753, 2.796, 6.301], [8.183, 9.717, 7.396], [2.869, 10.883, 8.859]]}}, "structure_relaxed_by_dft": {"cubic_cell_side_angstrom": 11.436, "positions_angstrom": {"B": [[0.361, 6.387, 4.552], [7.483, 3.533, 10.114], [6.338, 1.38, 10.358], [4.382, 9.959, 1.967]], "N": [[0.525, 1.442, 6.348], [6.449, 10.03, 7.681], [6.562, 9.228, 10.561], [5.808, 10.212, 1.976], [2.481, 7.834, 7.395], [4.235, 5.113, 1.449], [3.66, 10.068, 3.227], [1.852, 10.593, 7.526], [5.989, 10.753, 4.799], [5.901, 1.375, 6.883], [2.466, 2.97, 2.078], [4.138, 9.307, 0.625], [4.122, 9.512, 9.007], [6.869, 2.565, 10.681], [1.16, 4.952, 0.772], [5.836, 0.262, 9.985]], "O": [[5.712, 4.025, 6.274], [8.685, 9.325, 8.887], [0.113, 8.893, 6.295], [1.728, 11.027, 4.762], [8.894, 8.539, 6.479], [2.293, 10.544, 10.35], [3.662, 0.807, 8.736], [3.484, 1.289, 3.778], [0.398, 8.793, 8.851], [5.326, 7.49, 7.383], [10.365, 6.572, 1.336], [10.576, 6.805, 5.081], [1.933, 3.26, 4.718], [8.193, 10.657, 3.198], [0.552, 5.985, 3.275], [0.642, 2.195, 0.272], [8.848, 2.329, 2.872], [3.909, 3.105, 7.835], [8.049, 3.216, 7.205], [1.81, 0.29, 2.049], [1.48, 6.405, 5.325], [7.148, 7.107, 9.278], [10.394, 4.221, 2.179], [6.501, 1.17, 2.758], [4.104, 9.403, 6.055], [0.22, 3.851, 9.686], [3.532, 5.451, 6.623], [7.261, 2.566, 4.802], [10.664, 3.35, 4.705], [10.06, 4.985, 7.906], [9.526, 9.087, 1.68], [5.322, 8.192, 4.013], [7.874, 7.988, 3.482], [3.274, 1.006, 6.278], [6.1, 5.891, 3.37], [2.291, 7.866, 10.473], [11.4, 8.524, 11.397], [6.322, 7.698, 1.433], [8.219, 11.102, 6.472], [10.088, 9.211, 4.223], [7.585, 5.8, 7.227], [6.567, 3.69, 2.373], [8.135, 4.468, 9.506], [0.039, 1.88, 2.85], [5.36, 5.225, 8.541], [8.911, 7.749, 10.998], [0.021, 6.429, 9.769], [4.416, 3.814, 3.842], [2.719, 3.646, 10.909], [1.175, 5.367, 7.694]], "Si": [[6.395, 7.422, 3.063], [4.071, 8.514, 7.425], [6.343, 6.438, 8.088], [1.765, 0.343, 6.227], [8.497, 4.619, 7.873], [2.612, 11.385, 3.443], [0.686, 7.86, 10.127], [11.433, 5.159, 8.764], [1.185, 9.02, 7.465], [5.879, 9.066, 0.674], [4.574, 4.464, 7.326], [7.27, 2.511, 3.179], [7.892, 8.359, 9.955], [2.155, 6.261, 6.765], [2.878, 4.328, 1.019], [3.186, 9.197, 10.69], [10.284, 2.957, 3.135], [1.261, 1.809, 1.732], [5.255, 4.667, 2.659], [3.136, 2.872, 3.625], [10.232, 8.328, 5.556], [11.402, 5.451, 1.862], [4.235, 1.581, 7.418], [6.641, 11.081, 3.204], [0.561, 2.604, 5.25], [8.897, 9.214, 3.151], [5.822, 10.212, 9.306], [1.087, 3.649, 11.039], [10.058, 7.977, 0.664], [4.728, 9.589, 4.557], [6.539, 11.255, 6.386], [6.747, 2.789, 6.288], [8.17, 9.707, 7.383], [2.862, 10.882, 8.858]]}}, "notes_on_the_results": {"known_limit": "Over the 6 cells of amorphous Si₉₁B₉ oxynitride with 24% N, 5 of the 20 B atoms have only two neighbours. The learned potential's fast quench often leaves such atoms, so boron's coordination here, and the properties that depend on it, needn't be a real glass's."}, "run_times": ["melt and quench on the learned potential PET-MAD-S 1.6 (with VASP's single points, to correct its pressure), 6 runs (99 to 104 atoms): 3,962 to 7,757 s each on 4 vCPUs (AMD EPYC, Intel Xeon).", "r²SCAN+rVV10 relaxation in VASP, 6 runs (99 to 104 atoms): 279 to 809 s each on 16 vCPUs (AMD EPYC).", "r²SCAN response to a field in VASP, 4 runs (99 to 104 atoms): 454 to 1,887 s each on 16 vCPUs (AMD EPYC, Intel Xeon).", "r²SCAN+rVV10 force constants in VASP, 4 runs (99 to 104 atoms): 305 to 564 s each on 16 vCPUs (AMD EPYC, Intel Xeon).", "r²SCAN+rVV10 elastic constants in VASP, 6 runs (99 to 104 atoms): 670 to 1,253 s each on 16 vCPUs (AMD EPYC, Intel Xeon).", "HSE06 levels in VASP, 4 runs (99 to 104 atoms): 136 to 186 s each on 16 vCPUs (AMD EPYC).", "r²SCAN optical spectrum in VASP, 4 runs (99 to 104 atoms): 373 to 669 s each on 16 vCPUs (AMD EPYC).", "r²SCAN response to a field in VASP (again, by damped steps, as the Born charges had missed their sum rule) (104 atoms): 899 s on 16 vCPUs (Intel Xeon)."]}